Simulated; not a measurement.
{"formula": "KTcO4", "space_group": "I4_1/a", "property": "point defect", "of": {"defect": "Ba on K's site"}, "method": {"name": "HSE06 supercell at one k-point, with the atoms held where r²SCAN left them after a search in PBEsol, and corrected for its size", "program": "VASP 6.6.1, with our DFT code for the band gap and the permittivities, and pydefect 0.10.1 for the correction"}, "notes": ["Charges from +1 to −1 were calculated, in a supercell of 60 atoms whose images lie 10.9 Å apart. There, at one mean-value k-point, away from Γ, VASP relaxed ten defect structures with PBEsol, and then, with r²SCAN, the best at each charge that the defect held. A relaxation stops, often at its first step in the second functional, once it is predicted to gain under 4 meV more in the first or 8 meV in the second, and that gain is counted. One that runs out of steps may have up to 50 meV left. The size correction (after Kumagai and Oba) uses a static permittivity of 4.8 to 5.6 by axis.", "Only the nearest neighbours are listed, so longer bonds may be left out.", "The remaining notes are on the crystal's structure and ground state.", "The gap in r²SCAN is typically 20 to 30% too narrow, by our tests."], "caution": "Some of these results are doubtful; see the notes after them.", "values": {"host_band_gap_eV": 4.77, "stable_charges": [1, 0], "further_charges_may_be_stable": true, "transition_levels": [{"charges": "+1/0", "above_valence_band_eV": null, "below_conduction_band_eV": null}]}, "structure": {"origin_choice": 2, "cell": {"a": 5.657, "c": 12.62}, "sites": [["K", "4a", 0, 0.25, 0.125], ["Tc", "4b", 0, 0.25, 0.625], ["O", "16f", 0.1198, 0.0314, 0.7024]], "relaxed_in": "r²SCAN", "starting_structure": "a calculated one from the Materials Project"}, "ground_state": {"method": "r²SCAN", "program": "our DFT code", "energy_above_hull_meV_per_atom": 0, "magnetic_order": "none"}, "notes_on_the_results": {"notes": ["VASP then ran HSE06 on two of the defect's structures and on the perfect cell, with the atoms held. Those are the states that were stable in r²SCAN or might become so, and the hybrid hasn't tested any other charge. The valence-band top is the perfect cell's highest level, moved by r²SCAN's step from its k-point to the true top, and the gap of 4.8 eV is HSE06's by our DFT code.", "As the Fermi level rises through the gap, the defect's charge goes from +1 to 0. (+1/0) isn't settled: at a charge of 0, the study in r²SCAN, with self-interaction taken out, traps its electron, and the hybrid binds it less than that study does, and by under 0.6 eV if at all, on a structure from that study. It isn't known whether the defect can turn negative.", "Counting from the valence-band top, the study from r²SCAN's energies, in the same gap, has (+1/0) at 3.33 eV. That study's energy at a charge of 0 isn't plain r²SCAN's, whose self-interaction tends to spread a carrier. The trapped electron's energy is taken from its orbital, as calculated in the same structure without that carrier.", "At a charge of +1, it has 8 O at 2.73 to 2.77 Å, where K had 8 O at 2.78 to 2.85 Å.", "With self-interaction taken out, the study in r²SCAN traps an electron 1.44 eV from the conduction-band bottom, at a charge of 0. Methods can differ by half an eV or more on such a carrier, even on one structure.", "At a charge of −1 the extra electrons spread widely from each of the search's usual starting structures that settled in PBEsol, whose conduction band lies too low. So four distorted starting structures were relaxed again at a k-point where that band lies 0.12 eV higher. None gave a settled structure with those electrons localised in the gap. A DX centre isn't ruled out.", "These further numbers aren't settled. A state at a charge of 0 isn't counted, since a carrier is bound less than in r²SCAN with its self-interaction taken out. If it is counted, then by HSE06's own states, at +1 and 0, (+1/0) lies 0.33 eV below the conduction-band bottom. The energy of so spread an electron depends on the cell. At its one k-point, the perfect crystal's lowest empty level lies 0.08 eV above the conduction-band bottom, and the electron gains up to 0.13 eV by exchange with itself.", "No starting structure put a second electron into the first one's distortion, so a state with two may lie lower than any here, which would deepen its level or add one.", "HSE06 often makes so wide a gap too narrow, by a few tenths of an eV or, in the widest, by over 2 eV, so levels may lie further from one edge or both than is given, and one just inside the true gap may be missed.", "The remaining notes are on the crystal's structure and ground state.", "Learned potentials relaxed some other structures of this formula and put them higher, and DFT didn't calculate them, so one may still be lower."], "on_the_method": {"known_error": "Twenty donors' levels were 0.13 eV from measured ones on average, but the eight deeper than 0.1 eV were 0.3 off and the worst 1.2."}}, "run_times": {"this_property": ["Our DFT code, r²SCAN single point (12 atoms, 4×4×4 k-mesh): 7 s on 4 vCPUs (AMD EPYC).", "Our DFT code, HSE06 single point (12 atoms, 32 k-points): 39 s on 16 vCPUs (AMD EPYC).", "Our DFT code, r²SCAN single point with band energies (12 atoms, 5×5×5 k-mesh, bands at 4 k-points): 7 s on 4 vCPUs (AMD EPYC).", "Our DFT code, r²SCAN DFPT Γ-point phonons, permittivity and Born charges with their ground state (12 atoms, 4×4×4 k-mesh, further k-points of its own for the field's response): 20 s on 16 vCPUs (AMD EPYC).", "pydefect, finite-size charge corrections, 15 runs: 2 to 3 s each on 4 vCPUs, summing to 36 s.", "Its runs, timed or not, include those on the perfect crystal, and the semilocal search for the defect's structures."]}}